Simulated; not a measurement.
{"formula": "Ba2Ag(PO4)2", "space_group": "C2/m", "property": "phonon spectrum", "method": {"name": "harmonic phonons by finite displacements in r²SCAN", "program": "The DFT code for the forces and phonopy 4.13 for the interpolation, with our own scripts for the force constants and sums", "known_error": "In our tests of r²SCAN on magnetic insulators, mostly with a U, the highest optical frequency at Γ, without any longitudinal shift, was typically 1% from the measured one and at worst 35% (17 crystals), and the entropy, which lacks the spins' part, up to 22% too low (4)."}, "notes": ["The force constants are from frozen waves at 8 distinct wavevectors, on a superlattice that is at least 10 Å across.", "Its magnetic state has less symmetry than its space group, as has any distortion that comes with it, which can split modes, and where it makes two kinds of one named point, the softer is listed.", "The LO–TO splitting is from Born charges and ε∞ found by perturbation theory with PBEsol+U, on the crystal as relaxed in PBEsol+U, with a U of 5 eV on Ag, so the longitudinal modes and the highest frequency are less sure than the rest.", "The optical frequencies at Γ are without the shift of the longitudinal modes.", "The sums over the modes are given whether or not the crystal survives to each temperature, and leave out anharmonicity, thermal expansion and the spins' part.", "An instability between the calculated wavevectors could be missed, as could a weak one to a uniform strain.", "The Debye temperature is that of a Debye spectrum with the same mean frequency, and can lie far from the usual one, which rests on the sound waves.", "Wavevectors q are in the reciprocal axes of the conventional cell.", "The remaining notes are on the crystal's structure and ground state.", "r²SCAN can choose the wrong magnetic order, or give one to a crystal that really has none."], "caution": "Some of these results are doubtful; see the notes after them.", "values": {"has_imaginary_modes": false, "highest_frequency_cm-1": 1135, "optical_frequencies_at_gamma_cm-1": [71, 91, 96, 104, 107, 117, 122, 137, 159, 165, 165, 180, 186, 191, 230, 248, 268, 285, 401, 423, 435, 449, 525, 538, 543, 550, 593, 596, 914, 923, 926, 927, 1003, 1036, 1084, 1103], "highest_longitudinal_frequency_at_gamma_cm-1": 1125, "frequencies_at_zone_boundary_cm-1": {"q = (0, 0, 1/2)": [40, 48, 49, 71, 81, 108, 108, 111, 126, 129, 130, 157, 170, 182, 193, 195, 201, 216, 246, 277, 293, 409, 414, 422, 449, 534, 538, 547, 554, 602, 602, 914, 923, 926, 929, 1039, 1049, 1097, 1107], "q = (1, 0, 1/2)": [46, 72, 74, 90, 91, 94, 105, 113, 138, 139, 141, 148, 166, 178, 178, 183, 205, 224, 240, 271, 293, 397, 409, 414, 460, 527, 537, 545, 558, 592, 615, 915, 920, 926, 927, 999, 1047, 1094, 1135], "q = (1/2, 1/2, 0)": [51, 67, 71, 81, 87, 99, 102, 111, 134, 142, 144, 151, 157, 175, 193, 201, 218, 218, 260, 261, 292, 399, 410, 445, 463, 523, 543, 557, 558, 578, 595, 915, 921, 934, 961, 1006, 1006, 1089, 1104], "q = (1, 0, 0)": [54, 61, 64, 71, 87, 96, 103, 109, 110, 128, 143, 151, 159, 170, 189, 195, 201, 209, 249, 281, 297, 412, 413, 417, 460, 533, 541, 549, 549, 588, 606, 915, 920, 927, 928, 1016, 1037, 1100, 1124], "q = (1/2, 1/2, 1/2)": [62, 82, 88, 91, 94, 108, 111, 117, 130, 132, 145, 151, 156, 169, 197, 199, 220, 223, 261, 262, 291, 387, 397, 443, 462, 523, 545, 552, 558, 586, 600, 916, 921, 933, 959, 1005, 1011, 1084, 1114]}, "dispersion_cm-1": {"(ζ, 0, 0)": {"ζ = 0": [0, 0, 0, 71, 91, 96, 104, 107, 117, 128, 137, 159, 165, 169, 180, 191, 212, 230, 248, 268, 300, 401, 423, 436, 449, 536, 538, 543, 550, 593, 599, 913, 923, 926, 928, 1017, 1036, 1103, 1107], "ζ = 1/2*": [34, 36, 69, 73, 82, 96, 101, 103, 110, 134, 140, 156, 159, 171, 184, 191, 205, 219, 250, 276, 298, 404, 417, 429, 456, 535, 538, 547, 550, 590, 603, 914, 922, 926, 928, 1016, 1038, 1099, 1117], "ζ = 1": [54, 61, 64, 71, 87, 96, 103, 109, 110, 128, 143, 151, 159, 170, 189, 195, 201, 209, 249, 281, 297, 412, 413, 417, 460, 533, 541, 549, 549, 588, 606, 915, 920, 927, 928, 1016, 1037, 1100, 1124]}, "(0, ζ, 0)": {"ζ = 0": [0, 0, 0, 71, 91, 96, 104, 111, 117, 122, 145, 159, 165, 165, 181, 186, 191, 230, 248, 285, 294, 401, 423, 435, 453, 525, 538, 550, 555, 593, 596, 923, 926, 927, 976, 1003, 1036, 1084, 1103], "ζ = 1/2*": [45, 64, 77, 82, 85, 95, 106, 114, 135, 136, 147, 150, 157, 175, 192, 201, 218, 219, 259, 263, 291, 399, 410, 445, 463, 523, 544, 556, 560, 577, 595, 914, 922, 934, 961, 1005, 1008, 1089, 1104], "ζ = 1": [54, 61, 64, 71, 87, 96, 103, 109, 110, 128, 143, 151, 159, 170, 189, 195, 201, 209, 249, 281, 297, 412, 413, 417, 460, 533, 541, 549, 549, 588, 606, 915, 920, 927, 928, 1016, 1037, 1100, 1124]}, "(0, 0, ζ)": {"ζ = 0": [0, 0, 0, 71, 91, 97, 104, 107, 117, 124, 137, 159, 165, 177, 180, 191, 228, 230, 248, 268, 290, 401, 423, 437, 449, 538, 538, 543, 550, 593, 605, 913, 923, 926, 929, 1036, 1043, 1100, 1103], "ζ = 1/4*": [22, 28, 57, 63, 86, 94, 108, 114, 120, 127, 135, 158, 165, 178, 186, 191, 219, 223, 247, 273, 292, 402, 423, 428, 449, 536, 537, 545, 552, 596, 604, 914, 923, 926, 929, 1038, 1046, 1098, 1105], "ζ = 1/2": [40, 48, 49, 71, 81, 108, 108, 111, 126, 129, 130, 157, 170, 182, 193, 195, 201, 216, 246, 277, 293, 409, 414, 422, 449, 534, 538, 547, 554, 602, 602, 914, 923, 926, 929, 1039, 1049, 1097, 1107]}}, "density_of_states": {"bin_width_cm-1": 100, "percent_of_modes": [15, 26, 13, 2, 8, 14, 1, 0, 0, 10, 8, 3]}, "mean_frequency_cm-1": 416, "mean_frequency_by_element_cm-1": {"Ag": 148, "Ba": 101, "P": 622, "O": 476}, "debye_temperature_of_the_mean_frequency_K": 797, "widest_gap_cm-1": 297, "branch_groups": [{"branches": 21, "range_cm-1": [0, 300], "kinetic_energy_percent": {"O": 48, "Ba": 29, "Ag": 14}}, {"branches": 4, "range_cm-1": [387, 463], "kinetic_energy_percent": {"O": 97}}, {"branches": 4, "range_cm-1": [523, 561], "kinetic_energy_percent": {"O": 75, "P": 25}}, {"branches": 2, "range_cm-1": [577, 616], "kinetic_energy_percent": {"O": 79, "P": 20}}, {"branches": 4, "range_cm-1": [913, 976], "kinetic_energy_percent": {"O": 78, "P": 22}}, {"branches": 2, "range_cm-1": [999, 1054], "kinetic_energy_percent": {"O": 59, "P": 41}}, {"branches": 2, "range_cm-1": [1083, 1135], "kinetic_energy_percent": {"O": 57, "P": 43}}], "zero_point_energy_meV_per_atom": 77.3, "vibrational_free_energy_meV_per_atom": {"50 K": 77, "100 K": 74, "200 K": 63, "298 K": 43, "600 K": -49, "1000 K": -224}, "vibrational_entropy_J_per_K_mol_atoms": {"50 K": 2.3, "100 K": 7.2, "200 K": 15.4, "298 K": 21.9, "600 K": 36.0, "1000 K": 47.8}, "isochoric_heat_capacity_J_per_K_mol_atoms": {"50 K": 4.6, "100 K": 9.4, "200 K": 14.6, "298 K": 17.7, "600 K": 22.2, "1000 K": 23.8}, "isochoric_specific_heat_at_298_K_J_per_g_K": 0.403, "mean_on_site_force_constant_N_per_m": {"Ag": 207, "Ba": 98, "P": 963, "O": 307}, "rms_displacement_along_one_axis_at_298_K_Å": null, "rms_displacement_along_one_axis_at_0_K_Å": null, "rms_displacement_by_axis_at_298_K_Å": null}, "structure": {"cell": {"a": 12.289, "b": 5.302, "c": 6.878, "beta": 104.54}, "sites": [["Ag", "2a", 0, 0, 0], ["Ba", "4i", 0.3281, 0, 0.2878], ["P", "4i", 0.3589, 0, 0.7936], ["O", "4i", 0.242, 0, 0.6457], ["O", "4i", 0.4514, 0, 0.6829], ["O", "8j", 0.1348, 0.2649, 0.067]], "relaxed_in": "r²SCAN", "starting_structure": "a calculated one, made by putting other elements into a structure from the Materials Project or the Crystallography Open Database and relaxing it with the learned potential PET-OMat"}, "ground_state": {"method": "r²SCAN", "program": "dft", "energy_above_hull_meV_per_atom": 0, "magnetic_order": "antiferromagnetic"}, "notes_on_the_results": {"notes": ["No mode is imaginary at the wavevectors that were calculated. Between them the interpolation dips to 15i cm⁻¹ in a few modes, which is probably its own error. Calculated directly at q = (1/6, 1/6, 0), where it gave 13i, the lowest mode is 20 cm⁻¹.", "The zone's boundary is listed only where a wave doubles the cell. The softest mode there has 49% of its kinetic energy on Ba, 22% on Ag and 20% on O, and moves the atoms mostly along b.", "The displacements are unsettled and may be far off, and the sums at 50 to 200 K are less sure than the rest, since they rest on the longest waves, which the interpolation makes too soft.", "The forces are those of its calculated antiferromagnetic order at 0 K.", "The dispersion's lines are in the reciprocal axes of the conventional cell, and run from Γ up to the wave that doubles the primitive cell. A point with * is interpolated, which is least sure for the lowest branches, and can make a real mode imaginary. At ζ = 0 the longitudinal modes have their shift for that direction. The moments make some equivalent directions unlike. Each line is only one of those, and its indices don't say which. Here the interpolation may well make the lowest modes too soft.", "The remaining notes are on the crystal's structure and ground state.", "Without a U, the gap in r²SCAN of a compound with moments on an open d shell can be several times too narrow."]}, "run_times": {"this_property": ["r²SCAN single point, 211 runs (spin-polarised): from 32 s (26 atoms, 144 k-points) to 5.8 min (156 atoms, 24 k-points) on 16 vCPUs (AMD EPYC), summing to 5.3 h.", "PBEsol+U single point, 4 runs (26 atoms, spin-polarised): from 9 s (24 k-points) to 23 s (128 k-points) on 16 vCPUs (AMD EPYC), summing to 64 s.", "PBEsol+U search for the lowest filling of the orbitals (26 atoms, 8 k-points, spin-polarised, light settings): 30 s on 4 vCPUs (AMD EPYC).", "PBEsol+U relaxation (26 atoms, 60 k-points, spin-polarised, 5 steps): 27 s on 16 vCPUs (AMD EPYC).", "PBEsol+U single point with band energies, 3 runs (26 atoms, 108 k-points, spin-polarised): from 26 s (bands at 15 k-points) to 82 s (bands at 179 k-points) on 16 vCPUs (AMD EPYC), summing to 2.3 min.", "PBEsol+U DFPT permittivity and Born charges with their ground state (26 atoms, 75 k-points, further k-points of its own for the field's response, spin-polarised): 3.6 min on 16 vCPUs (AMD EPYC).", "phonopy, phonon spectrum and thermal properties from given force constants (13 atoms): 5 s on 4 vCPUs (AMD EPYC).", "phonopy, phonon density of states from given force constants (13 atoms): 3 s on 4 vCPUs (AMD EPYC).", "phonopy, phonon dispersion from given force constants (13 atoms): 1 s on 4 vCPUs (AMD EPYC).", "Together these used 86 vCPU-hours."]}}